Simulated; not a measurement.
{"material": "amorphous BScO₃ on 4H-SiC", "family": "amorphous insulators on GaN and silicon carbide", "design": {"channel": "4H-SiC", "host": "Sc", "guest": "B", "share": 0.5, "nitrogen": 0}, "what": "one cell of amorphous BScO₃", "formula": "Sc24B24O72", "method": "Quenched from the melt with the learned potential PET-MAD, which also gave the vibrations, and relaxed with its cell in r²SCAN (our DFT code). The gap with vibrations is from one snapshot, so its difference from the gap at rest is noisy. A gap is at Γ. It passes over one filled level for every 20 anions, and up to as many empty ones that are spread over fewer than ten atoms. The optical permittivity is from r²SCAN in VASP.", "check_against_measurements": {"summary": "Barriers for holes were compared with 18 photoemission values from three groups, mostly of simple oxides on GaN. A change of insulator within one group's values was 0.63 eV off, against 1.03 eV for predicting no change, but among the metal oxides alone it was hardly better than predicting no change. Barriers for electrons failed the same check (1.6 eV off, no better than no change), and oxynitrides, the interface's own dipole and the other properties are unchecked.", "properties": {"barrier for holes": {"bar": "missed, with an error in a change of 0.63 eV, where 0.5 was allowed and predicting no change gives 1.03", "least_change_taken_as_resolved": "0.65 eV"}}, "failed": {"barrier for electrons": "an error in a change of 1.63 eV, against a bar of 0.50 and 1.60 for predicting no change"}}, "known_limit": "Against 12 measured cases on GaN and SiC, ten of this method's conduction edges were within about 0.8 eV, as often high as low. MgO's was about 3 eV too low, and that of an oxide of Al and Ti 1.5 eV too high. So a change in the barrier for electrons between insulators was no better than predicting none.", "caveats": ["By our own rule, a cell is partly crystallised if its cations' strongest Bragg peak is over half a perfect crystal's. Glassy ones have 0.15 to 0.4 of it, and some lie between.", "The hybrid's gaps of these glasses can miss those of real films by about 2 eV either way. Silica's is 9.9 eV against a measured 8.9 (Afanas'ev and Stesmans, 2000), and MgO's barriers on GaN are 2.3 eV for holes and 0.1 for electrons, against a measured 1.2 and 2.8 (Supardan and colleagues, 2019)."], "quench_ps": 13.8, "partly_crystallised": false, "density_g_cm3": 2.745, "optical_permittivity_zz": 3.047, "gap_ev": {"r2scan": 4.845, "hse06": 5.865, "dielectric_dependent_pbe0": 7.438, "dielectric_dependent_pbe0_with_vibrations": 7.02}, "cations": {"B": {"anions_around": 3.125, "median_bond_angstrom": 1.382}, "Sc": {"anions_around": 6.125, "median_bond_angstrom": 2.131}}, "largest_force_left_ev_angstrom": 0.034, "structure_from_learned_potential": {"lattice_angstrom": [[11.531, 0.0, 0.0], [0.0, 11.531, 0.0], [0.0, 0.0, 11.531]], "sites_fractional": [["O", 0.2759, 0.3036, 0.547], ["B", 0.5339, 0.4432, 0.4732], ["O", 0.2184, 0.0165, 0.1183], ["O", 0.0955, 0.0302, 0.667], ["B", 0.7584, 0.0278, 0.7708], ["O", 0.4006, 0.5685, 0.9605], ["B", 0.0906, 0.2792, 0.2559], ["Sc", 0.5673, 0.6209, 0.956], ["O", 0.8993, 0.5715, 0.0917], ["B", 0.0418, 0.5903, 0.5992], ["O", 0.4449, 0.1095, 0.4852], ["O", 0.9844, 0.5041, 0.8198], ["O", 0.9107, 0.2715, 0.7306], ["Sc", 0.3009, 0.1764, 0.1014], ["O", 0.5143, 0.4389, 0.593], ["O", 0.7639, 0.7237, 0.5098], ["O", 0.4196, 0.2204, 0.6654], ["O", 0.4548, 0.1033, 0.0095], ["Sc", 0.5481, 0.9615, 0.4155], ["Sc", 0.0309, 0.0071, 0.1342], ["O", 0.984, 0.6994, 0.8848], ["O", 0.0119, 0.6861, 0.2562], ["O", 0.7386, 0.3378, 0.6428], ["O", 0.0028, 0.5661, 0.4875], ["O", 0.7043, 0.2476, 0.3744], ["B", 0.5202, 0.5322, 0.6766], ["Sc", 0.7154, 0.3436, 0.0202], ["O", 0.811, 0.4046, 0.1677], ["B", 0.9699, 0.2742, 0.6218], ["B", 0.1983, 0.2067, 0.8687], ["O", 0.6428, 0.1888, 0.0379], ["Sc", 0.8643, 0.9859, 0.3385], ["O", 0.0868, 0.8837, 0.2753], ["B", 0.3274, 0.2962, 0.6513], ["Sc", 0.7476, 0.0231, 0.0373], ["O", 0.1241, 0.2808, 0.3726], ["O", 0.2264, 0.0725, 0.3933], ["B", 0.6099, 0.3019, 0.3403], ["O", 0.8022, 0.8729, 0.9493], ["Sc", 0.1274, 0.4269, 0.7739], ["O", 0.9362, 0.8993, 0.7092], ["O", 0.4579, 0.3063, 0.0643], ["O", 0.5971, 0.1698, 0.6129], ["Sc", 0.3837, 0.3947, 0.9059], ["O", 0.2269, 0.109, 0.8069], ["Sc", 0.2394, 0.8632, 0.9955], ["O", 0.5253, 0.64, 0.6419], ["B", 0.9048, 0.33, 0.1526], ["O", 0.6347, 0.4911, 0.0469], ["B", 0.4852, 0.1609, 0.5815], ["Sc", 0.0414, 0.6661, 0.0701], ["O", 0.1939, 0.6108, 0.131], ["O", 0.0933, 0.2607, 0.856], ["O", 0.3942, 0.2409, 0.2422], ["O", 0.1515, 0.9227, 0.8391], ["Sc", 0.3208, 0.2196, 0.3965], ["B", 0.2704, 0.6701, 0.1944], ["O", 0.7832, 0.091, 0.8664], ["O", 0.154, 0.2341, 0.1705], ["O", 0.301, 0.3627, 0.7435], ["O", 0.91, 0.8202, 0.3588], ["O", 0.9808, 0.6532, 0.6794], ["B", 0.9961, 0.9642, 0.6327], ["Sc", 0.5918, 0.709, 0.4939], ["O", 0.5272, 0.4835, 0.7872], ["O", 0.9913, 0.0947, 0.3022], ["O", 0.9635, 0.9801, 0.5192], ["Sc", 0.8738, 0.6527, 0.3941], ["Sc", 0.256, 0.9459, 0.2745], ["O", 0.9886, 0.3393, 0.2324], ["B", 0.0096, 0.7964, 0.2934], ["B", 0.4881, 0.9897, 0.0301], ["B", 0.72, 0.8368, 0.8705], ["O", 0.5875, 0.8735, 0.5579], ["O", 0.2873, 0.434, 0.3684], ["O", 0.275, 0.2518, 0.9464], ["O", 0.7573, 0.3373, 0.8473], ["O", 0.5867, 0.3356, 0.2271], ["O", 0.9275, 0.2158, 0.5299], ["O", 0.7064, 0.9158, 0.7748], ["B", 0.9816, 0.6193, 0.7978], ["Sc", 0.5808, 0.3129, 0.7307], ["O", 0.2489, 0.7089, 0.9273], ["B", 0.5271, 0.2094, 0.9972], ["Sc", 0.7511, 0.1792, 0.5276], ["O", 0.7715, 0.5804, 0.2621], ["O", 0.2255, 0.5014, 0.9004], ["O", 0.8888, 0.2602, 0.0579], ["Sc", 0.5909, 0.5451, 0.2144], ["O", 0.5236, 0.3344, 0.423], ["O", 0.8494, 0.9864, 0.1671], ["O", 0.5487, 0.6799, 0.122], ["O", 0.5914, 0.957, 0.0811], ["O", 0.7246, 0.0132, 0.4384], ["O", 0.6569, 0.7415, 0.8763], ["O", 0.426, 0.9663, 0.2829], ["O", 0.3324, 0.6175, 0.284], ["B", 0.8024, 0.3235, 0.7396], ["B", 0.8317, 0.5277, 0.1722], ["B", 0.2874, 0.5992, 0.9319], ["Sc", 0.0674, 0.1171, 0.4492], ["O", 0.0619, 0.8433, 0.0469], ["O", 0.7807, 0.0612, 0.6611], ["O", 0.4224, 0.452, 0.2101], ["O", 0.4118, 0.9023, 0.0143], ["O", 0.1479, 0.5403, 0.6261], ["O", 0.5646, 0.5382, 0.4114], ["O", 0.9856, 0.0493, 0.9692], ["B", 0.342, 0.4975, 0.2888], ["B", 0.4629, 0.3304, 0.1889], ["O", 0.0669, 0.3362, 0.618], ["O", 0.5219, 0.263, 0.8831], ["B", 0.1578, 0.0179, 0.7712], ["Sc", 0.151, 0.4273, 0.4837], ["Sc", 0.7572, 0.8933, 0.5878], ["Sc", 0.4859, 0.8279, 0.1846], ["Sc", 0.9354, 0.1949, 0.9018], ["Sc", 0.9779, 0.8761, 0.8879], ["O", 0.5625, 0.7979, 0.3417], ["O", 0.2986, 0.7872, 0.1768]]}, "structure_after_r2scan": {"lattice_angstrom": [[11.712, -0.039, -0.05], [-0.039, 11.531, 0.067], [-0.05, 0.067, 11.158]], "sites_fractional": [["O", 0.2516, 0.2771, 0.5537], ["B", 0.5716, 0.4374, 0.4719], ["O", 0.2284, 0.0057, 0.1165], ["O", 0.089, 0.039, 0.6662], ["B", 0.76, 0.0332, 0.7705], ["O", 0.3925, 0.5739, 0.9569], ["B", 0.0642, 0.2364, 0.2623], ["Sc", 0.5608, 0.622, 0.9466], ["O", 0.9223, 0.5667, 0.0941], ["B", 0.0516, 0.5939, 0.5872], ["O", 0.4475, 0.1126, 0.4809], ["O", 0.989, 0.5126, 0.8087], ["O", 0.9033, 0.2889, 0.7336], ["Sc", 0.2974, 0.1704, 0.1055], ["O", 0.5265, 0.4335, 0.5872], ["O", 0.7664, 0.728, 0.5104], ["O", 0.4195, 0.2282, 0.6593], ["O", 0.446, 0.0975, 0.0145], ["Sc", 0.548, 0.9596, 0.416], ["Sc", 0.044, 0.0315, 0.1313], ["O", 0.9838, 0.7055, 0.8794], ["O", 0.0082, 0.7123, 0.2574], ["O", 0.732, 0.3376, 0.6368], ["O", 0.0096, 0.5701, 0.4736], ["O", 0.734, 0.2148, 0.3359], ["B", 0.5164, 0.5261, 0.6726], ["Sc", 0.7051, 0.3387, 0.0287], ["O", 0.8134, 0.4099, 0.1664], ["B", 0.9559, 0.2849, 0.6184], ["B", 0.1942, 0.2068, 0.8698], ["O", 0.6336, 0.1809, 0.0345], ["Sc", 0.8649, 0.0202, 0.337], ["O", 0.0708, 0.9124, 0.2769], ["B", 0.3186, 0.2895, 0.6513], ["Sc", 0.7378, 0.0256, 0.0413], ["O", 0.1292, 0.2753, 0.3689], ["O", 0.2192, 0.0656, 0.4042], ["B", 0.6474, 0.2877, 0.3239], ["O", 0.8007, 0.8747, 0.9559], ["Sc", 0.1249, 0.4272, 0.7713], ["O", 0.9334, 0.9028, 0.7052], ["O", 0.458, 0.3044, 0.0642], ["O", 0.5927, 0.1586, 0.6248], ["Sc", 0.3798, 0.3946, 0.9059], ["O", 0.2241, 0.1071, 0.8115], ["Sc", 0.2346, 0.8644, 0.9929], ["O", 0.5167, 0.6351, 0.6394], ["B", 0.9012, 0.3286, 0.1512], ["O", 0.633, 0.4926, 0.0394], ["B", 0.4843, 0.1597, 0.5835], ["Sc", 0.0578, 0.669, 0.0753], ["O", 0.1885, 0.5961, 0.171], ["O", 0.0926, 0.2608, 0.8497], ["O", 0.3981, 0.2377, 0.2479], ["O", 0.1529, 0.9164, 0.8302], ["Sc", 0.3117, 0.2118, 0.3983], ["B", 0.2715, 0.6597, 0.219], ["O", 0.7859, 0.0942, 0.8703], ["O", 0.1344, 0.1958, 0.166], ["O", 0.2969, 0.3628, 0.7408], ["O", 0.8902, 0.8436, 0.3441], ["O", 0.9978, 0.6649, 0.6667], ["B", 0.9915, 0.9705, 0.6289], ["Sc", 0.5965, 0.7081, 0.4955], ["O", 0.5176, 0.4782, 0.7877], ["O", 0.9984, 0.1319, 0.3079], ["O", 0.9631, 0.9919, 0.5118], ["Sc", 0.8771, 0.6691, 0.3872], ["Sc", 0.2509, 0.9372, 0.2844], ["O", 0.9876, 0.3294, 0.228], ["B", 0.9939, 0.8239, 0.2878], ["B", 0.4811, 0.9837, 0.0326], ["B", 0.7206, 0.8395, 0.8726], ["O", 0.5893, 0.8707, 0.5615], ["O", 0.3037, 0.4226, 0.3825], ["O", 0.2693, 0.2523, 0.9509], ["O", 0.7394, 0.3402, 0.8464], ["O", 0.5968, 0.3269, 0.219], ["O", 0.9123, 0.2222, 0.5282], ["O", 0.7076, 0.9218, 0.7754], ["B", 0.9886, 0.6288, 0.7881], ["Sc", 0.5792, 0.3099, 0.7327], ["O", 0.2221, 0.694, 0.9579], ["B", 0.5186, 0.2027, 0.9959], ["Sc", 0.7372, 0.1856, 0.5237], ["O", 0.7805, 0.5902, 0.2528], ["O", 0.2209, 0.4907, 0.9116], ["O", 0.8765, 0.259, 0.0548], ["Sc", 0.601, 0.5481, 0.2103], ["O", 0.6003, 0.3274, 0.4327], ["O", 0.8584, 0.0157, 0.1611], ["O", 0.5464, 0.6787, 0.117], ["O", 0.5836, 0.9529, 0.0854], ["O", 0.7204, 0.0118, 0.4382], ["O", 0.6582, 0.7433, 0.8738], ["O", 0.4176, 0.959, 0.2888], ["O", 0.3513, 0.6097, 0.2984], ["B", 0.7923, 0.3288, 0.7399], ["B", 0.8436, 0.5309, 0.1687], ["B", 0.2762, 0.5915, 0.9442], ["Sc", 0.0764, 0.1326, 0.4761], ["O", 0.066, 0.8487, 0.0475], ["O", 0.785, 0.0688, 0.6587], ["O", 0.4362, 0.4461, 0.2197], ["O", 0.4078, 0.8939, 0.0126], ["O", 0.1523, 0.5375, 0.6176], ["O", 0.5872, 0.5349, 0.407], ["O", 0.0025, 0.0546, 0.9556], ["B", 0.3586, 0.4893, 0.3021], ["B", 0.4685, 0.3254, 0.1919], ["O", 0.0558, 0.3399, 0.6092], ["O", 0.5086, 0.2538, 0.879], ["B", 0.155, 0.0184, 0.771], ["Sc", 0.1467, 0.4252, 0.4704], ["Sc", 0.7584, 0.8968, 0.5835], ["Sc", 0.4762, 0.8199, 0.1879], ["Sc", 0.9358, 0.1965, 0.8998], ["Sc", 0.9749, 0.8784, 0.8914], ["O", 0.5639, 0.7961, 0.3414], ["O", 0.2915, 0.7782, 0.1966]]}, "run_times": ["r²SCAN and HSE06 on the channel's crystal in our DFT code (8 atoms): 8 s on 16 vCPUs (Intel Xeon).", "melt, quench and vibrations of the glass with PET-MAD, 6 runs (120 atoms): 2,685 to 4,186 s each on 4 vCPUs (AMD EPYC).", "r²SCAN relaxation of the glass in our DFT code, 6 runs (120 atoms): 204 to 570 s each on 16 vCPUs (AMD EPYC, Intel Xeon).", "levels of the glass in our DFT code, once with HSE06 and twice with dielectric-dependent PBE0, 6 runs (120 atoms): 371 to 1,030 s each on 16 vCPUs (AMD EPYC, Intel Xeon).", "melt and quench of the insulator on the channel with PET-MAD, 10 runs (290 atoms): 714 to 3,155 s each on 16 vCPUs (AMD EPYC, Intel Xeon).", "r²SCAN relaxation of the stack in our DFT code, 10 runs (386 atoms): 198 to 707 s each on 16 vCPUs (AMD EPYC, Intel Xeon)."]}